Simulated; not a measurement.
{"formula": "KIrF6", "space_group": "R-3", "property": "dielectric response", "method": {"name": "r²SCAN finite displacements for the vibrations and the Born charges, by forces and Berry phases, and HSE06 perturbation theory for the electronic permittivity, at 0 K, in its magnetic order and averaged over that order's domains", "program": "dft", "known_error": "In our tests of this method on magnetic insulators in which HSE06 gave a value, most of them with a U, the electronic permittivity was typically 5% from the measured one (12 crystals, whose mean errors reached 10%), and the static one typically 7% (15, many measured at room temperature, whose mean errors reached 21%), but no tested crystal had a moment on a 4d or 5d metal."}, "notes": ["Perturbation theory here doesn't take r²SCAN with spin, so the electronic permittivity is HSE06's, on the same structure.", "The indices and the reflectance, at normal incidence, hold well below the gap and above the vibrations, and the polarisability is by Clausius and Mossotti's relation. A single permittivity is a mean over directions, and the single index and the reflectance follow from the mean electronic permittivity. The principal indices are listed lowest first, and the birefringence is their spread.", "Tensors have x along a and y in the plane of a and b, and a Born tensor is that of the atom at its site's listed position, with a row for each direction of the field.", "The listed frequencies are harmonic, at Γ and transverse, with each degenerate set given once. Stability away from Γ wasn't calculated.", "The values leave out spin–orbit coupling.", "The remaining notes are on the crystal's structure and ground state.", "The magnetic orders were compared without spin–orbit coupling, which is strong on Ir, and can change which is lowest.", "r²SCAN can choose the wrong magnetic order, or give one to a crystal that really has none."], "caution": "Some of these results are doubtful; see the notes after them.", "structure": {"cell": {"a": 7.437, "c": 7.307}, "sites": [["K", "3a", 0, 0, 0], ["Ir", "3b", 0, 0, 0.5], ["F", "18f", 0.0632, 0.2295, 0.6524]], "relaxed_in": "r²SCAN", "starting_structure": "a calculated one from the Materials Cloud three-dimensional crystals database, as copied in the data set Massive Atomic Diversity"}, "values": {"static_permittivity": 5.45, "electronic_permittivity": 2.37, "ionic_permittivity": 3.09, "refractive_index": 1.54, "principal_refractive_indices": [1.53, 1.53, 1.553], "birefringence": 0.022, "reflectance_below_the_gap": 0.045, "electronic_polarisability_Å3_per_formula_unit": 8.71, "static_permittivity_tensor": [[5.45, 0, 0], [0, 5.45, 0], [0, 0, 5.47]], "electronic_permittivity_tensor": [[2.34, 0, 0], [0, 2.34, 0], [0, 0, 2.41]], "born_charges_e": [{"site": "K", "mean": 1.32, "tensor": [[1.3, -0.07, 0], [0.07, 1.3, 0], [0, 0, 1.37]]}, {"site": "Ir", "mean": 3.99, "tensor": [[3.89, 0.13, 0], [-0.13, 3.89, 0], [0, 0, 4.2]]}, {"site": "F", "mean": -0.89, "tensor": [[-0.51, 0.17, 0.18], [0.2, -1.22, -0.6], [0.15, -0.6, -0.93]]}], "infrared_active_frequencies_cm-1": [93, 108, 220, 237, 259, 282, 616, 622], "permittivity_that_each_adds": [1.64, 0.79, 0.0, 0.03, 0.12, 0.07, 0.16, 0.28], "other_optical_frequencies_cm-1": [77, 96, 198, 235, 496, 661], "highest_polar_longitudinal_frequency_cm-1": 678}, "ground_state": {"method": "r²SCAN", "program": "dft", "energy_above_hull_meV_per_atom": 0, "magnetic_order": "antiferromagnetic"}, "notes_on_the_results": {"notes": ["Of the 3.09 that the ions add to the mean permittivity, 1.64 comes from the vibration at 93 cm⁻¹ (kinetic energy 88% K), 0.79 from that at 108 cm⁻¹ (89% K) and 0.28 from that at 622 cm⁻¹ (83% F and 17% Ir). The polar vibrations' mean frequency, weighted by what each adds and taken over inverse squares, is 109 cm⁻¹.", "The lowest optical vibration's kinetic energy is 100% F, and the highest one's 100% F.", "Where the gap without exact exchange is narrow or closed, as it is here, HSE06's electronic permittivity can be far off.", "The structure's symmetry forbids piezoelectricity.", "For comparison, the crystal was relaxed again and calculated wholly in PBEsol, with a U of 2.5 eV on Ir. Its volume there is 5.0% larger. Its gap on the k-mesh is then 0.77 eV. That gives a mean electronic permittivity of 2.60 and a static one of 7.32, with the lowest vibration at 40 cm⁻¹. That relaxation, and any run in PBEsol with phonons or Berry phases, count in this record's times, but not in its values.", "The remaining notes are on the crystal's structure and ground state.", "In its magnetic order, a distortion strains the crystal by up to 1.6% and shifts atoms by up to 0.04 Å, which is averaged out in the structure that is given.", "Without a U, the gap in r²SCAN of a compound with moments on an open d shell can be several times too narrow.", "By the formula's charges, its Ir has four 5d electrons, and in an octahedron spin–orbit coupling usually leaves such an ion with no moment (J = 0). So the real crystal may well have no moments on Ir, and no order of them. In our tests K₂OsBr₆ and Ba₂YIrO₆ kept their moments even with the coupling, though both are really non-magnetic (Warzanowski et al., doi:10.1103/PhysRevB.108.125120, 2023; and Hammerath et al., arXiv:1707.06027, 2017)."]}, "run_times": {"this_property": ["r²SCAN finite-difference Γ-point phonons with their ground state (16 atoms, 180 k-points, spin-polarised): 11 min on 16 vCPUs (AMD EPYC).", "r²SCAN single point with Berry-phase polarisation, 25 runs (16 atoms, 240 k-points, spin-polarised): 20 to 87 s each on 16 vCPUs, summing to 21 min.", "HSE06 single point (16 atoms, 40 k-points, spin-polarised): 43 s on 16 vCPUs (AMD EPYC).", "HSE06 DFPT permittivity and Born charges with their ground state (16 atoms, 40 k-points, further k-points of its own for the field's response, spin-polarised): 5.1 min on 32 vCPUs (AMD EPYC).", "PBEsol+U single point, 4 runs (16 atoms, spin-polarised): from 10 s (24 k-points, light settings) to 16 s (48 k-points) on 4 vCPUs (AMD EPYC), summing to 52 s.", "PBEsol+U single point, 2 runs (16 atoms, spin-polarised): 15 s (160 k-points) and 16 s (192 k-points) on 16 vCPUs (AMD EPYC).", "PBEsol+U search for the lowest filling of the orbitals, 2 runs (16 atoms, 12 k-points, spin-polarised, light settings): 9 to 42 s each on 4 vCPUs (AMD EPYC).", "PBEsol+U relaxation (16 atoms, 80 k-points, spin-polarised, 9 steps): 22 s on 16 vCPUs (AMD EPYC).", "PBEsol+U single point with band energies, 2 runs (16 atoms, 160 k-points, spin-polarised): 20 s (bands at 82 k-points) and 26 s (bands at 281 k-points) on 16 vCPUs (AMD EPYC).", "PBEsol+U DFPT Γ-point phonons, permittivity and Born charges with their ground state (16 atoms, 160 k-points, further k-points of its own for the field's response, spin-polarised): 3.3 min on 16 vCPUs (AMD EPYC).", "Together these used 13 vCPU-hours."]}}